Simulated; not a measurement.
{"material": "amorphous As₃₈Se₆₂", "nominal_atomic_percent": {"As": 38.0, "Se": 62.0}, "how_its_cells_were_made": "A learned potential (a NEP) cooled 6 melts of about 100 atoms (starting temperature 1200 K) at 0.7 K/ps, under 0.3 GPa, and another, PET-MAD, annealed them. VASP, in r²SCAN+rVV10 without spin, then relaxed each glass's atoms and volume at 0 K. The melts were cooled under a load, which was chosen to bring six trial glasses near their measured densities. So fast a quench leaves more disorder than a real glass has, and the composition may really crystallise or unmix.", "cell": "Number 4 of 6. One cell's values scatter about the glass's.", "atoms_in_the_cell": {"As": 38, "Se": 62}, "structure": {"method": "A learned potential's quench, last relaxed in r²SCAN+rVV10 by our DFT code.", "cubic_cell_side_angstrom": 14.255, "positions_angstrom": {"As": [[13.34, 12.54, 9.77], [12.93, 6.09, 11.88], [5.54, 4.94, 2.98], [0.69, 7.06, 9.56], [0.08, 1.41, 10.05], [9.01, 2.13, 10.33], [10.24, 3.84, 5.87], [1.69, 11.88, 3.42], [5.19, 10.61, 9.5], [4.88, 13.3, 11.26], [2.34, 4.95, 12.51], [8.15, 12.31, 12.71], [9.46, 0.16, 7.17], [10.23, 7.39, 6.14], [1.52, 2.54, 6.92], [13.78, 10.84, 6.53], [12.28, 0.67, 5.02], [5.03, 0.24, 0.4], [7.56, 12.87, 6.7], [1.06, 2.74, 0.48], [11.19, 10.55, 1.73], [7.08, 7.37, 4.97], [12.25, 1.17, 1.72], [10.69, 9.64, 12.27], [3.04, 14.08, 3.24], [10.27, 11.28, 5.16], [8.69, 9.06, 9.3], [4.3, 6.43, 7.09], [12.33, 2.81, 12.9], [8.67, 3.96, 2.77], [4.32, 10.58, 1.44], [13.83, 9.42, 13.61], [3.99, 8.03, 10.33], [7.66, 10.31, 2.71], [6.99, 6.15, 10.86], [8.8, 1.51, 13.74], [4.47, 0.68, 7.48], [5.48, 3.76, 13.05]], "Se": [[10.53, 1.16, 3.41], [13.76, 0.06, 8.16], [12.46, 11.24, 12.83], [2.21, 2.37, 9.23], [3.94, 5.81, 9.46], [5.84, 7.99, 11.91], [6.13, 8.99, 1.33], [4.84, 6.94, 4.18], [5.4, 2.27, 9.15], [5.99, 2.49, 0.83], [0.52, 5.05, 14.1], [6.98, 9.78, 4.97], [0.21, 5.0, 4.65], [11.05, 4.54, 11.79], [10.92, 0.84, 12.68], [7.03, 3.79, 4.56], [3.02, 9.16, 14.21], [7.34, 1.2, 11.81], [7.66, 4.84, 12.79], [10.56, 5.1, 3.83], [7.57, 2.82, 8.48], [1.42, 10.91, 13.99], [12.07, 11.83, 3.64], [6.58, 7.08, 7.35], [9.64, 8.9, 2.67], [2.44, 2.47, 12.78], [0.13, 4.85, 10.41], [9.98, 10.87, 10.36], [5.84, 11.64, 12.76], [12.26, 2.69, 6.42], [10.98, 12.51, 7.14], [1.87, 7.94, 11.55], [7.48, 5.89, 1.88], [13.99, 1.28, 3.39], [6.15, 0.35, 5.83], [14.18, 8.5, 5.97], [0.57, 13.69, 11.35], [3.71, 2.42, 5.95], [2.6, 3.23, 2.34], [10.91, 5.53, 7.47], [1.44, 12.17, 5.81], [6.35, 12.79, 9.37], [3.07, 8.64, 7.21], [12.73, 7.8, 10.13], [1.21, 4.95, 6.77], [1.93, 5.33, 3.09], [9.2, 7.17, 10.73], [5.39, 13.67, 2.63], [8.6, 12.91, 4.49], [11.81, 3.43, 0.93], [3.24, 11.75, 10.41], [9.98, 0.08, 9.51], [10.59, 9.03, 7.83], [12.17, 8.12, 4.82], [2.59, 0.11, 0.88], [4.58, 10.41, 7.17], [3.36, 10.15, 3.6], [0.38, 10.7, 8.8], [12.88, 8.85, 1.53], [8.31, 13.64, 0.54], [8.8, 10.2, 13.68], [4.21, 5.53, 14.05]]}}, "density": {"method": "The volume that VASP's r²SCAN+rVV10 gave after the learned potential's quench.", "known_error": "It was about 4% under the measured density in 32 chalcogenide glasses and films.", "g_per_cm3": 4.44}, "thermal_conductivity": {"method": "Calculated by the harmonic theory of Allen and Feldman, in r²SCAN+rVV10 without spin, by our plane-wave PAW DFT code. That relaxed the cell's atoms again at its volume, to 0.003 eV/Å, and found its force constants by perturbation theory, at 300 eV and Γ. They were interpolated to 4×4×4 wavevectors, with the long-ranged forces of the Born charges. A mode's diffusivity sums its couplings to the others by the heat flux, and we gave that sum's delta function a Gaussian's standard deviation of 0.38 meV, which is four spacings of the lower half of the modes. The modes have Bose–Einstein statistics, and the structure is frozen at every temperature. Anharmonicity, the long free paths of sound waves, any electrons' heat and a film's interfaces are left out.", "known_error": "It usually reads low, and it failed its check on changes. For about 35 chalcogenide glasses and films at room temperature, it gave a median of about 0.75 of the measured value, and 0.6 to 1.15 for eight in ten. Most bulk selenides read about 0.7, as did Ge₂Sb₂Te₅, the best-measured film, while one laboratory's films and two Te-rich glasses mostly read high. It followed the changes among bulk Ge–Ga–Se glasses, but among like tellurides it did worse than assuming none. Other temperatures are unchecked, and many such glasses soften or crystallise below 600 K.", "cautions": ["Some of these results are doubtful; see the notes after them."], "at_300_k_w_per_m_k": 0.162, "along_x_y_and_z_at_300_k_w_per_m_k": [0.176, 0.138, 0.172], "by_temperature_w_per_m_k": {"100 K": 0.143, "150 K": 0.154, "200 K": 0.159, "250 K": 0.161, "300 K": 0.162, "400 K": 0.164, "500 K": 0.165, "600 K": 0.165}, "notes_on_the_results": {"cautions": ["In this cell, some interpolated modes away from Γ are imaginary, and are left out."]}}, "dielectric_response": {"method": "Perturbation theory in r²SCAN+rVV10 by our DFT code, on one shifted k-point, with the ions' part from the harmonic modes at Γ. One soft mode can dominate that part in a cell.", "known_error": "These weren't checked against measurements, and defect levels in a quenched cell's gap can inflate them. In 99 chalcogenide cells the electronic constant was a median 6% above that of a method in VASP, and the static one 9%.", "electronic_dielectric_constant": 8.41, "static_dielectric_constant": 12.0, "mean_born_charges_e": {"As": 1.84, "Se": -1.13}}, "run_times": ["r²SCAN+rVV10 relaxation, perturbation theory with a field and Allen–Feldman sums in our DFT code (100 atoms): 1,234 s on 16 vCPUs (AMD EPYC)."]}